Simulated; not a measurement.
{"formula": "C13H16O4S2", "space_group": "P2_1", "property": "relaxed structure and formation energy", "method": {"name": "r²SCAN+rVV10", "program": "dft", "known_error": "On molecular and organic crystals with hydrogen in our tests, none with a Hubbard U, it put 14 formation energies 0.1 eV per atom below their measured enthalpies, and made volumes 5% too small, on average. Its competing phases and elements may have used any of our builds. Put on one zero, their energies agreed within 0.13 meV per atom in nine of ten, but about one magnetic run in fifty ended in another state."}, "notes": ["The hull is built from a list of measured and predicted phases of these elements, in the same method. Most of those were relaxed by a learned potential and then loosely by DFT, which in a few left the potential's cell as it was.", "The formation energy leaves out zero-point energy, which matters with so much hydrogen.", "The cohesive energy is relative to free atoms, and not to free molecules.", "An organic compound can lie far above the hull and still keep, since its bonds change only over high barriers.", "The groups are judged by their atoms' distances, and leave out bonds to metals.", "A label such as C1 counts that element's sites, in the structure's order.", "The formation energy is relative to graphite, H₂ molecules, O₂ molecules and orthorhombic S₈.", "Our list of phases has no other structure of this formula, so none was compared.", "In a crystal of molecules, the gap in r²SCAN+rVV10 was typically 35 to 45% narrower than by G₀W₀ in our tests."], "values": {"formation_energy_eV_per_atom": -0.235, "energy_above_hull_meV_per_atom": 204, "cohesive_energy_eV_per_atom": 4.67, "band_gap_eV": 4.54, "gap_is_direct": true, "least_direct_gap_eV": 4.54, "density_g_per_cm3": 1.49, "volume_Å3_per_atom": 9.57, "magnetic_order": "none", "covalent_groups_of_non_metals_per_formula_unit": {"C13H16O4S2": 1}, "dimensions_of_bonding": 0, "is_polar": true, "nearest_neighbours_Å": {"C–H": 1.08, "C–C": 1.33, "O–S": 1.45}, "neighbours": {"C1, C2, C3, C4, C5 and C8": "1 H at 1.08 Å and 2 C at 1.33 to 1.49 Å (C–C–C 111 to 120°)", "C6": "2 C at 1.39 Å (122° apart) and 1 S at 1.77 Å", "C7": "3 H at 1.09 Å and 1 S at 1.77 Å", "C9": "2 C at 1.33 and 1.50 Å (113° apart) and 1 S at 1.75 Å", "C10 and C13": "2 H at 1.09 Å (107° apart) and 2 C at 1.49 to 1.55 Å (C–C–C 102 to 103°)", "C11": "3 C (1 at 1.52 and 2 at 1.55 Å) and 1 S at 1.81 Å", "C12": "3 H at 1.09 Å and 1 C at 1.52 Å", "H1, H2, H3, H4, H5, H6, H7, H8, H9, H10, H11, H12, H13, H14, H15 and H16": "1 C at 1.08 to 1.09 Å", "O1, O2, O3 and O4": "1 S at 1.45 Å", "S1 and S2": "2 O at 1.45 Å (118 to 119° apart) and 2 C at 1.75 to 1.81 Å"}, "lowest_mixture_of_other_formulas": [{"formula": "H2O", "space_group": "R-3", "share_of_atoms": 0.343, "formation_energy_eV_per_atom": -1.067, "structure_is_from": "the Materials Project"}, {"formula": "C", "share_of_atoms": 0.314}, {"formula": "CH4", "space_group": "I-43m", "share_of_atoms": 0.286, "formation_energy_eV_per_atom": -0.258, "structure_is_from": "the Materials Project"}, {"formula": "S", "share_of_atoms": 0.057}], "energy_above_that_mixture_meV_per_atom": 204}, "structure": {"cell": {"a": 9.822, "b": 5.76, "c": 12.212, "beta": 104.16}, "sites": [["C", "2a", 0.0095, 0, 0.3153], ["C", "2a", 0.0232, 0.8528, 0.7951], ["C", "2a", 0.0427, 0.139, 0.2324], ["C", "2a", 0.0914, 0.5713, 0.6293], ["C", "2a", 0.1223, 0.9279, 0.7393], ["C", "2a", 0.1564, 0.7854, 0.6575], ["C", "2a", 0.2673, 0.4228, 0.9605], ["C", "2a", 0.3263, 0.5098, 0.2768], ["C", "2a", 0.377, 0.5261, 0.1854], ["C", "2a", 0.4321, 0.4081, 0.3739], ["C", "2a", 0.4528, 0.8136, 0.6819], ["C", "2a", 0.4685, 0.5538, 0.7017], ["C", "2a", 0.4734, 0.9462, 0.7951], ["H", "2a", 0.0031, 0.4611, 0.1405], ["H", "2a", 0.0629, 0.8363, 0.3382], ["H", "2a", 0.119, 0.0785, 0.188], ["H", "2a", 0.1198, 0.4635, 0.5657], ["H", "2a", 0.1714, 0.0964, 0.7575], ["H", "2a", 0.1999, 0.2902, 0.9833], ["H", "2a", 0.2179, 0.4976, 0.8783], ["H", "2a", 0.2238, 0.5675, 0.2831], ["H", "2a", 0.3711, 0.3539, 0.9617], ["H", "2a", 0.3903, 0.4877, 0.7437], ["H", "2a", 0.3879, 0.273, 0.4178], ["H", "2a", 0.4048, 0.0978, 0.7884], ["H", "2a", 0.4277, 0.0207, 0.2431], ["H", "2a", 0.4528, 0.8361, 0.862], ["H", "2a", 0.4583, 0.4587, 0.6231], ["H", "2a", 0.4707, 0.5451, 0.4358], ["O", "2a", 0.1498, 0.7277, 0.0693], ["O", "2a", 0.2737, 0.1301, 0.5764], ["O", "2a", 0.2719, 0.7407, 0.487], ["O", "2a", 0.3786, 0.8264, 0.0281], ["S", "2a", 0.2867, 0.6537, 0.0588], ["S", "2a", 0.2842, 0.88, 0.5876]], "relaxed_in": "r²SCAN+rVV10", "before_relaxation": {"source": "a measured one from the Crystallography Open Database", "space_group": "P2_1", "cell": {"a": 9.907, "b": 5.888, "c": 12.317, "beta": 103.06}, "sites": [["C", "2a", 0.0025, 0, 0.3208], ["C", "2a", 0.0243, 0.8344, 0.7935], ["C", "2a", 0.0376, 0.1266, 0.2371], ["C", "2a", 0.0982, 0.5765, 0.6261], ["C", "2a", 0.1235, 0.9163, 0.74], ["C", "2a", 0.16, 0.7857, 0.6573], ["C", "2a", 0.2657, 0.4132, 0.9693], ["C", "2a", 0.3276, 0.5084, 0.2786], ["C", "2a", 0.3781, 0.5266, 0.1887], ["C", "2a", 0.4324, 0.4116, 0.3744], ["C", "2a", 0.4527, 0.8206, 0.6824], ["C", "2a", 0.4663, 0.5667, 0.7021], ["C", "2a", 0.4726, 0.9539, 0.7934], ["H", "2a", 0.001, 0.4208, 0.149], ["H", "2a", 0.0477, 0.8593, 0.3421], ["H", "2a", 0.105, 0.0703, 0.2001], ["H", "2a", 0.1244, 0.4881, 0.5697], ["H", "2a", 0.1658, 0.0598, 0.7596], ["H", "2a", 0.2128, 0.2934, 0.9961], ["H", "2a", 0.2154, 0.4638, 0.8954], ["H", "2a", 0.2363, 0.5514, 0.2822], ["H", "2a", 0.3567, 0.354, 0.9645], ["H", "2a", 0.3915, 0.5138, 0.736], ["H", "2a", 0.3921, 0.2874, 0.411], ["H", "2a", 0.4096, 0.0863, 0.786], ["H", "2a", 0.4441, 0.0333, 0.2478], ["H", "2a", 0.4576, 0.8554, 0.8548], ["H", "2a", 0.4602, 0.4887, 0.6309], ["H", "2a", 0.4694, 0.53, 0.4303], ["O", "2a", 0.1544, 0.7196, 0.0758], ["O", "2a", 0.2758, 0.1311, 0.5826], ["O", "2a", 0.2799, 0.7593, 0.4896], ["O", "2a", 0.3773, 0.8086, 0.0272], ["S", "2a", 0.2879, 0.6444, 0.0626], ["S", "2a", 0.2884, 0.8879, 0.5902]]}}, "measured": ["Measured at 150 K: a = 9.907 Å, b = 5.888 Å, c = 12.317 Å and β = 103.06° (Blake et al., Journal of the Chemical Society, Perkin Transactions 1, 2000; COD 7203938). The relaxed volume is 4.3% smaller. In the measured cell, the relaxed fractional coordinates put every atom but H within 0.15 Å of its measured place, and every H within 0.29 Å. A measured place of H is often rough, above all where it was found with X-rays, which hardly see H and put it too near the atom that it is bonded to."], "notes_on_the_results": {"notes": ["DFT reaches this structure both by itself and after a learned potential has taken the relaxation's first steps. No distortion of lower symmetry was looked for, except any that an order of spins or orbitals brings, so the crystal may be unstable against one.", "The strongest bonds, judged by their lengths, form separate C₁₃H₁₆O₄S₂ groups, and the shortest contact between those is H–H at 2.31 Å. Between atoms other than H it is C–O at 3.02 Å.", "No moments survive from a start with parallel spins.", "The band gap is direct, at a point near k = (0.49, 0.43, −0.07). The conduction bands are as low at a point near k = (0.5, 0.46, −0.42), to within 0.01 eV. Here k is in the reciprocal axes of the conventional cell."]}, "run_times": {"relaxation_and_ground_state": ["The learned potential PET-MAD, first guess at the structure, which DFT may not use (70 atoms): 30 s on 4 vCPUs (Intel Xeon).", "r²SCAN+rVV10 single point, 2 runs (70 atoms, 18 k-points, spin-polarised): 21 to 23 s each on 16 vCPUs (AMD EPYC).", "r²SCAN+rVV10 relaxation, 4 runs (70 atoms): from 29 s (12 k-points, 10 steps) to 52 s (18 k-points, 14 steps) on 16 vCPUs (AMD EPYC), summing to 2.3 min.", "r²SCAN+rVV10 single point with band energies, 3 runs (70 atoms, 18 k-points): from 34 s (bands at 48 k-points) to 61 s (bands at 64 k-points) on 16 vCPUs (AMD EPYC), summing to 2.5 min.", "Together these used 91 vCPU-minutes."]}}